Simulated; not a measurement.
{"material": "HfGa₃ on GaAs(001)", "family": "metallic compounds on III–V and II–VI semiconductors", "design": {"semiconductor": "GaAs", "face": "(001)", "contact": "HfGa3"}, "name": "HfGa₃ on GaAs(001)", "semiconductor": "GaAs", "semiconductor_face": "(001)", "contact": "HfGa3", "contact_structure": "relaxed from COD 1522705", "contact_space_group": "I4/mmm", "spin": "none, so any magnetic order is left out", "terminating_element": null, "segregated_element": null, "method": "Periodic cells of alternating semiconductor and contact, each with two interfaces and its own orientation of the contact, which takes the strain. The learned potential PET-MAD chose each cell's endings and arrangement. Our DFT code then relaxed all but the semiconductor's middle in r²SCAN (PAW, 480 eV). A barrier joins r²SCAN's Fermi level to the bulk's HSE06 band edges through the electrostatic potential in that middle, with spin–orbit coupling in the valence edge. It and the interface energy are means of the cell's two interfaces. The interface energy is against the bulk semiconductor and the strained contact, whose strain energy is the learned potential's, at the chemical potentials given, which are in the middle of any range that is left free, and against the pure element for any added atoms. That with no reservoir has each cell at the potentials that favour it least, of those that the two crystals allow. A relaxation has settled once its forces are under 0.12 eV/Å and the next step promises under 0.03 eV, or once they are under 0.35 eV/Å and two steps have gained under 0.03 eV.", "check_against_measurements": {"summary": "This method failed its comparison with measurements on such contacts. Against 47 published barriers of cleanly laid contacts on III–V crystals, nearly all pure metals and two on an antimony-covered face, it was 0.30 eV off (root mean square), and 0.19 eV too low on average. The difference between two contacts on one crystal was 0.22 eV off, which is worse than the 0.17 eV of predicting none, though the difference between two semiconductors under one metal did beat that. These compounds, the ordered alloys and interface energies are unchecked. So these values are this method's, and aren't known to be a real contact's.", "properties": {}}, "notes": ["arsenic's chemical potential is against its layers as r²SCAN relaxed them, which lie much further apart than in grey arsenic", "every interface is clean and at 0 K; the search lets the outer 3 to 4 Å of each crystal mix, which for a reactive metal can take up most or all of the contact, as that may be only 11 Å thick", "the search is short and can miss the lowest arrangement, and the barriers have no image lowering or band bending", "the k-mesh is shifted to leave out the zone's centre, so states at a band's very edge aren't sampled; a negative barrier means that the Fermi level lies in the band, and its size is rough", "VASP supplied the band edges' small steps from the k-mesh to the true extrema, and the spin–orbit shift"], "electron_barrier_eV": 0.67, "hole_barrier_eV": 0.55, "hse06_band_gap_eV": 1.23, "interface_energy_J_per_m2": 0.85, "interface_energy_with_no_reservoir_J_per_m2": 1.24, "values_are": "means over the cells", "cells_without_a_result": 0, "barrier_standard_error_eV": 0.21, "barrier_standard_error_is": "from these cells' scatter", "chemical_potentials_against_the_elements_eV": {"Ga": -0.28, "As": -0.63, "Hf": -0.82}, "cells": [{"contact_face": "(001)", "contact_strains_percent": [3.9, 3.9], "area_angstrom2": 64.3, "formula": "As36Ga72Hf16", "electron_barrier_eV": 0.88, "hole_barrier_eV": 0.34, "interface_energy_J_per_m2": 0.74, "k_mesh": [4, 4, 1], "largest_force_eV_per_angstrom": 0.081, "relaxation_settled": true, "thickest_mixed_layer_angstrom": 0.0, "contact_atoms": 56, "contact_atoms_over_3.6_angstrom_from_the_semiconductors": 40, "structure_from_the_learned_potential": {"lattice_angstrom": [[8.019, 0.0, 0.0], [0.0, 8.019, 0.0], [3.99, 4.023, 39.855]], "species": ["Ga", "Ga", "Ga", "Ga", "Ga", "Ga", "Ga", "Ga", "Ga", "Ga", "Ga", "Ga", "Hf", "Hf", "Hf", "Hf", "As", "As", "As", "As", "Ga", "Ga", "Ga", "Ga", "As", "As", "As", "As", "Ga", "Ga", "Ga", "Ga", "As", "As", "As", "As", "Ga", "Ga", "Ga", "Ga", "As", "As", "As", "As", "Ga", "Ga", "Ga", "Ga", "As", "As", "As", "As", "Ga", "Ga", "Ga", "Ga", "As", "As", "As", "As", "Ga", "Ga", "Ga", "Ga", "As", "As", "As", "As", "Ga", "Ga", "Ga", "Ga", "As", "As", "As", "As", "Ga", "Ga", "Ga", "Ga", "As", "As", "As", "As", "Hf", "Hf", "Hf", "Hf", "Ga", "Ga", "Ga", "Ga", "Ga", "Ga", "Ga", "Ga", "Ga", "Ga", "Ga", "Ga", "Hf", "Hf", "Hf", "Hf", "Ga", "Ga", "Ga", "Ga", "Ga", "Ga", "Ga", "Ga", "Ga", "Ga", "Ga", "Ga", "Hf", "Hf", "Hf", "Hf", "Ga", "Ga", "Ga", "Ga"], "cartesian_positions_angstrom": [[4.012, 6.022, -15.57], [0.003, 6.021, -15.57], [4.013, 2.011, -15.57], [0.002, 2.012, -15.57], [6.019, 4.009, -15.572], [6.019, 0.0, -15.572], [2.01, -0.0, -15.572], [2.009, 4.01, -15.572], [6.028, 6.005, -13.489], [2.018, 1.995, -13.489], [2.018, 6.005, -13.487], [6.028, 1.995, -13.487], [4.021, 8.01, -13.327], [0.012, 4.0, -13.327], [4.021, 4.0, -13.327], [0.012, 8.01, -13.327], [4.013, 6.007, -11.399], [4.013, 1.998, -11.398], [0.003, 6.007, -11.398], [0.004, 1.997, -11.398], [2.008, 6.01, -9.929], [6.018, 2.001, -9.929], [2.008, 2.001, -9.928], [6.018, 6.01, -9.929], [2.006, 8.014, -8.515], [6.017, 8.014, -8.515], [2.006, 4.005, -8.515], [6.017, 4.005, -8.515], [4.012, -0.002, -7.099], [4.012, 4.007, -7.1], [0.002, -0.002, -7.098], [0.002, 4.007, -7.098], [4.01, 6.012, -5.671], [4.01, 2.002, -5.671], [8.02, 6.012, -5.671], [8.02, 2.002, -5.67], [6.015, 2.005, -4.253], [6.015, 6.015, -4.253], [2.005, 2.005, -4.253], [2.005, 6.015, -4.253], [6.015, 4.01, -2.835], [6.015, 0.0, -2.835], [2.005, 4.01, -2.835], [2.005, 0.0, -2.835], [0.0, 0.0, -1.418], [0.0, 4.01, -1.418], [4.01, 0.0, -1.418], [4.01, 4.01, -1.418], [0.0, 2.005, 0.0], [0.0, 6.015, 0.0], [4.01, 2.005, 0.0], [4.01, 6.015, 0.0], [2.005, 6.015, 1.418], [2.005, 2.005, 1.418], [6.015, 6.015, 1.418], [6.015, 2.005, 1.418], [2.005, 0.0, 2.835], [2.005, 4.01, 2.835], [6.015, 0.0, 2.835], [6.015, 4.01, 2.835], [4.01, 4.01, 4.253], [4.01, 0.0, 4.253], [8.019, 4.01, 4.253], [8.019, 0.0, 4.253], [4.008, 6.015, 5.668], [4.008, 2.004, 5.669], [8.019, 6.015, 5.668], [8.019, 2.004, 5.668], [2.003, 6.016, 7.096], [2.003, 2.008, 7.098], [6.013, 2.009, 7.096], [6.013, 6.016, 7.095], [6.012, 8.02, 8.508], [2.003, 8.02, 8.508], [6.012, 4.012, 8.511], [2.003, 4.012, 8.513], [-0.002, 0.003, 9.922], [-0.003, 4.012, 9.924], [4.008, 0.003, 9.924], [4.008, 4.012, 9.925], [3.999, 6.018, 11.388], [8.008, 6.018, 11.388], [8.009, 2.008, 11.389], [3.999, 2.008, 11.389], [6.005, 6.014, 13.314], [1.995, 2.004, 13.315], [1.995, 6.014, 13.314], [6.005, 2.004, 13.314], [8.011, 4.009, 13.502], [8.011, 8.019, 13.504], [4.002, 8.019, 13.504], [4.002, 4.009, 13.506], [1.99, 4.013, 15.563], [6.001, 4.013, 15.563], [1.991, 8.022, 15.563], [6.0, 8.023, 15.563], [7.998, 6.018, 15.564], [7.997, 2.009, 15.564], [3.987, 6.019, 15.565], [3.988, 2.009, 15.565], [-0.013, 4.013, 17.744], [-0.013, 8.022, 17.744], [3.997, 4.013, 17.744], [3.997, 8.022, 17.744], [1.994, 2.011, 17.777], [1.994, 6.021, 17.779], [6.003, 2.011, 17.779], [6.003, 6.021, 17.777], [8.004, 2.013, 19.928], [8.003, 6.023, 19.928], [3.993, 2.014, 19.928], [3.994, 6.023, 19.928], [1.986, 4.019, 19.928], [1.985, 8.03, 19.928], [5.995, 4.02, 19.928], [5.996, 8.029, 19.928], [6.002, 6.022, 22.106], [6.002, 2.012, 22.105], [1.992, 6.022, 22.105], [1.992, 2.012, 22.105], [-0.011, 4.021, 22.129], [-0.011, 8.03, 22.131], [3.998, 4.021, 22.131], [3.998, 8.03, 22.13]]}, "structure_relaxed_in_r2scan": {"lattice_angstrom": [[8.019, 0.0, 0.0], [0.0, 8.019, 0.0], [3.99, 4.024, 39.972]], "species": ["Ga", "Ga", "Ga", "Ga", "Ga", "Ga", "Ga", "Ga", "Ga", "Ga", "Ga", "Ga", "Hf", "Hf", "Hf", "Hf", "As", "As", "As", "As", "Ga", "Ga", "Ga", "Ga", "As", "As", "As", "As", "Ga", "Ga", "Ga", "Ga", "As", "As", "As", "As", "Ga", "Ga", "Ga", "Ga", "As", "As", "As", "As", "Ga", "Ga", "Ga", "Ga", "As", "As", "As", "As", "Ga", "Ga", "Ga", "Ga", "As", "As", "As", "As", "Ga", "Ga", "Ga", "Ga", "As", "As", "As", "As", "Ga", "Ga", "Ga", "Ga", "As", "As", "As", "As", "Ga", "Ga", "Ga", "Ga", "As", "As", "As", "As", "Hf", "Hf", "Hf", "Hf", "Ga", "Ga", "Ga", "Ga", "Ga", "Ga", "Ga", "Ga", "Ga", "Ga", "Ga", "Ga", "Hf", "Hf", "Hf", "Hf", "Ga", "Ga", "Ga", "Ga", "Ga", "Ga", "Ga", "Ga", "Ga", "Ga", "Ga", "Ga", "Hf", "Hf", "Hf", "Hf", "Ga", "Ga", "Ga", "Ga"], "cartesian_positions_angstrom": [[4.014, 6.005, -15.535], [0.005, 6.005, -15.535], [4.014, 1.996, -15.535], [0.005, 1.995, -15.534], [6.019, 4.004, -15.61], [6.019, -0.006, -15.61], [2.01, -0.006, -15.61], [2.01, 4.004, -15.61], [6.021, 6.01, -13.506], [2.011, 2.0, -13.505], [2.011, 6.01, -13.505], [6.021, 2.0, -13.504], [4.016, 8.015, -13.294], [0.007, 4.005, -13.294], [4.016, 4.005, -13.294], [0.007, 8.015, -13.294], [4.013, 6.009, -11.395], [4.013, 2.0, -11.395], [0.004, 6.009, -11.395], [0.004, 2.0, -11.395], [2.008, 6.01, -9.932], [6.018, 2.0, -9.932], [2.008, 2.0, -9.932], [6.018, 6.01, -9.932], [2.007, 8.015, -8.513], [6.016, 8.015, -8.513], [2.007, 4.005, -8.513], [6.016, 4.005, -8.513], [4.011, -0.002, -7.094], [4.011, 4.008, -7.094], [0.002, -0.002, -7.094], [0.002, 4.008, -7.094], [4.01, 6.012, -5.672], [4.01, 2.003, -5.672], [8.02, 6.012, -5.672], [8.02, 2.003, -5.672], [6.015, 2.005, -4.253], [6.015, 6.015, -4.253], [2.005, 2.005, -4.253], [2.005, 6.015, -4.253], [6.015, 4.01, -2.835], [6.015, 0.0, -2.835], [2.005, 4.01, -2.835], [2.005, 0.0, -2.835], [0.0, 0.0, -1.418], [0.0, 4.01, -1.418], [4.01, 0.0, -1.418], [4.01, 4.01, -1.418], [0.0, 2.005, 0.0], [0.0, 6.015, 0.0], [4.01, 2.005, 0.0], [4.01, 6.015, 0.0], [2.005, 6.015, 1.418], [2.005, 2.005, 1.418], [6.015, 6.015, 1.418], [6.015, 2.005, 1.418], [2.005, 0.0, 2.835], [2.005, 4.01, 2.835], [6.015, 0.0, 2.835], [6.015, 4.01, 2.835], [4.01, 4.01, 4.253], [4.01, 0.0, 4.253], [8.019, 4.01, 4.253], [8.019, 0.0, 4.253], [4.007, 6.015, 5.67], [4.007, 2.005, 5.67], [8.018, 6.015, 5.67], [8.018, 2.005, 5.67], [2.002, 6.016, 7.09], [2.002, 2.007, 7.09], [6.012, 2.007, 7.09], [6.012, 6.016, 7.09], [6.011, 8.022, 8.506], [2.001, 8.022, 8.507], [6.011, 4.012, 8.506], [2.002, 4.012, 8.507], [-0.004, 0.004, 9.924], [-0.004, 4.013, 9.924], [4.006, 0.004, 9.924], [4.006, 4.013, 9.924], [4.001, 6.018, 11.383], [8.011, 6.018, 11.382], [8.01, 2.009, 11.382], [4.001, 2.009, 11.383], [6.005, 6.019, 13.277], [1.995, 2.009, 13.277], [1.995, 6.019, 13.278], [6.005, 2.009, 13.278], [8.009, 4.014, 13.496], [8.009, 8.024, 13.496], [3.999, 8.024, 13.496], [3.999, 4.014, 13.497], [1.993, 4.015, 15.593], [6.002, 4.015, 15.593], [1.993, 8.025, 15.593], [6.002, 8.025, 15.593], [8.008, 6.02, 15.518], [8.009, 2.01, 15.518], [3.999, 6.02, 15.518], [3.998, 2.01, 15.518], [-0.011, 4.015, 17.768], [-0.011, 8.025, 17.768], [3.998, 4.015, 17.769], [3.998, 8.025, 17.769], [1.994, 2.01, 17.792], [1.994, 6.02, 17.792], [6.004, 2.01, 17.792], [6.004, 6.02, 17.791], [8.005, 2.014, 19.969], [8.005, 6.023, 19.969], [3.995, 2.014, 19.969], [3.995, 6.023, 19.969], [1.992, 4.018, 19.969], [1.992, 8.027, 19.969], [6.002, 4.018, 19.969], [6.001, 8.027, 19.969], [6.003, 6.023, 22.17], [6.003, 2.013, 22.169], [1.994, 6.023, 22.169], [1.994, 2.013, 22.17], [-0.011, 4.018, 22.133], [-0.011, 8.027, 22.133], [3.998, 4.018, 22.133], [3.998, 8.027, 22.133]]}}, {"contact_face": "(001)", "contact_strains_percent": [3.9, 3.9], "area_angstrom2": 80.4, "formula": "As45Ga88Hf19", "electron_barrier_eV": 0.46, "hole_barrier_eV": 0.77, "interface_energy_J_per_m2": 0.95, "rough_electron_barriers_at_the_semiconductors_upper_and_lower_faces_from_the_field_in_its_middle_eV": [0.62, 0.3], "k_mesh": [4, 4, 1], "largest_force_eV_per_angstrom": 0.067, "relaxation_settled": true, "thickest_mixed_layer_angstrom": 0.0, "contact_atoms": 67, "contact_atoms_over_3.6_angstrom_from_the_semiconductors": 50, "structure_from_the_learned_potential": {"lattice_angstrom": [[4.01, 8.019, 0.0], [-8.019, 4.01, 0.0], [0.868, -5.356, 39.338]], "species": ["Ga", "Ga", "Ga", "Ga", "Ga", "Ga", "Ga", "Ga", "Ga", "Ga", "Hf", "Hf", "Hf", "Ga", "Ga", "Hf", "Ga", "Ga", "As", "As", "As", "As", "As", "Ga", "Ga", "Ga", "Ga", "Ga", "As", "As", "As", "As", "As", "Ga", "Ga", "Ga", "Ga", "Ga", "As", "As", "As", "As", "As", "Ga", "Ga", "Ga", "Ga", "Ga", "As", "As", "As", "As", "As", "Ga", "Ga", "Ga", "Ga", "Ga", "As", "As", "As", "As", "As", "Ga", "Ga", "Ga", "Ga", "Ga", "As", "As", "As", "As", "As", "Ga", "Ga", "Ga", "Ga", "Ga", "As", "As", "As", "As", "As", "Ga", "Ga", "Ga", "Ga", "Ga", "As", "As", "As", "As", "As", "Ga", "Ga", "Ga", "Ga", "Ga", "As", "As", "As", "As", "As", "Hf", "Hf", "Ga", "Ga", "Hf", "Ga", "Hf", "Hf", "Ga", "Ga", "Ga", "Ga", "Ga", "Ga", "Ga", "Ga", "Ga", "Ga", "Ga", "Hf", "Hf", "Hf", "Hf", "Hf", "Ga", "Ga", "Ga", "Ga", "Ga", "Ga", "Ga", "Ga", "Ga", "Ga", "Ga", "Ga", "Ga", "Ga", "Ga", "Hf", "Hf", "Hf", "Hf", "Hf", "Ga", "Ga", "Ga", "Ga", "Ga"], "cartesian_positions_angstrom": [[-5.0, 9.104, -15.357], [0.087, 5.412, -15.29], [-2.969, 2.995, -15.299], [-0.296, 2.592, -15.33], [-2.129, 8.782, -15.16], [3.373, 7.992, -15.197], [-5.908, 3.483, -15.229], [0.616, 8.306, -15.172], [-2.651, 5.745, -15.145], [-5.491, 6.083, -15.152], [-3.895, 7.658, -13.358], [1.819, 6.429, -13.299], [-4.221, 4.251, -13.138], [-1.277, 4.612, -13.101], [1.222, 3.49, -13.315], [-1.845, 1.71, -13.066], [-7.304, 3.772, -12.856], [-0.796, 8.131, -12.86], [-4.013, 9.744, -11.574], [-4.057, 2.149, -11.487], [-0.116, 6.15, -11.395], [0.186, 1.883, -11.417], [-3.97, 6.035, -11.257], [2.029, 6.003, -10.022], [-1.993, 1.993, -9.976], [-2.065, 10.012, -9.976], [-2.026, 6.056, -9.822], [-5.942, 5.996, -9.842], [2.017, 8.001, -8.573], [1.981, 4.036, -8.536], [-1.979, 3.984, -8.531], [-6.028, 3.967, -8.51], [-2.0, 8.067, -8.48], [0.029, 8.025, -7.096], [-4.0, 3.982, -7.099], [3.994, 8.012, -7.094], [-4.031, 8.039, -7.087], [0.002, 4.006, -7.079], [-3.996, 1.996, -5.676], [-4.013, 6.008, -5.702], [-4.018, 10.029, -5.672], [0.002, 1.996, -5.682], [-0.0, 6.018, -5.685], [2.005, 6.015, -4.253], [-2.005, 2.005, -4.253], [-2.005, 6.015, -4.253], [-2.005, 10.024, -4.253], [-6.015, 6.015, -4.253], [2.005, 8.019, -2.835], [-2.005, 4.01, -2.835], [-2.005, 8.019, -2.835], [-6.015, 4.01, -2.835], [2.005, 4.01, -2.835], [-4.01, 8.019, -1.418], [4.01, 8.019, -1.418], [0.0, 4.01, -1.418], [0.0, 8.019, -1.418], [-4.01, 4.01, -1.418], [-4.01, 10.024, 0.0], [0.0, 2.005, 0.0], [0.0, 6.015, 0.0], [-4.01, 2.005, 0.0], [-4.01, 6.015, 0.0], [-2.005, 6.015, 1.418], [-2.005, 10.024, 1.418], [-6.015, 6.015, 1.418], [2.005, 6.015, 1.418], [-2.005, 2.005, 1.418], [-2.005, 8.019, 2.835], [-6.015, 4.01, 2.835], [2.005, 4.01, 2.835], [2.005, 8.019, 2.835], [-2.005, 4.01, 2.835], [0.0, 4.01, 4.253], [0.0, 8.019, 4.253], [-4.01, 4.01, 4.253], [-4.01, 8.019, 4.253], [0.0, 0.0, 4.253], [0.029, 6.018, 5.652], [-3.993, 2.011, 5.706], [-4.028, 6.004, 5.691], [-4.02, 10.03, 5.67], [-0.024, 2.0, 5.664], [-1.972, 5.964, 7.041], [-2.024, 10.077, 7.08], [-6.068, 6.048, 7.099], [2.009, 6.027, 7.11], [-1.979, 1.995, 7.149], [-2.005, 8.001, 8.376], [1.856, 4.037, 8.534], [-1.892, 4.01, 8.545], [-6.042, 4.065, 8.556], [2.087, 7.989, 8.61], [-4.059, 7.92, 9.68], [-0.031, 8.074, 9.808], [-3.946, 4.077, 9.821], [-3.938, 11.981, 10.14], [-0.029, 3.961, 10.268], [-3.95, 2.067, 11.161], [-4.139, 6.063, 11.275], [-3.708, 9.684, 11.302], [-0.574, 6.332, 11.449], [-0.117, 1.519, 12.222], [-2.394, 7.547, 13.059], [0.02, 4.22, 13.1], [-1.643, 10.513, 13.058], [-5.213, 8.202, 13.329], [-5.639, 5.38, 13.328], [-2.724, 4.729, 13.388], [-2.595, 1.926, 13.354], [-4.473, 11.082, 13.365], [0.706, 7.207, 13.415], [-0.613, 8.879, 15.282], [-1.006, 6.048, 15.352], [-3.339, 9.288, 15.368], [-3.804, 6.517, 15.391], [1.78, 5.664, 15.419], [-4.23, 3.634, 15.4], [-6.649, 6.91, 15.472], [-1.313, 3.28, 15.501], [-6.947, 4.04, 15.518], [2.287, 8.446, 15.565], [0.618, 7.284, 17.613], [-1.749, 10.455, 17.616], [-0.152, 1.681, 17.674], [-2.574, 4.887, 17.605], [-4.983, 8.089, 17.609], [-2.176, 7.678, 17.601], [-4.573, 10.887, 17.61], [-2.972, 2.072, 17.499], [-5.373, 5.272, 17.54], [0.23, 4.486, 17.644], [-0.954, 6.088, 19.783], [-3.374, 9.276, 19.777], [2.198, 8.513, 19.809], [-4.181, 3.658, 19.783], [-6.57, 6.861, 19.803], [-0.527, 8.904, 19.801], [-6.962, 4.075, 19.795], [-1.405, 3.264, 19.795], [-3.788, 6.455, 19.78], [1.824, 5.696, 19.796], [-4.578, 10.93, 21.948], [-2.964, 2.058, 22.091], [-5.386, 5.294, 22.055], [0.224, 4.451, 22.012], [-2.168, 7.665, 21.955], [0.633, 7.272, 22.01], [-1.768, 10.482, 21.863], [-0.174, 1.685, 21.908], [-2.582, 4.873, 21.826], [-4.978, 8.104, 21.865]]}, "structure_relaxed_in_r2scan": {"lattice_angstrom": [[4.01, 8.019, 0.0], [-8.019, 4.01, 0.0], [0.861, -5.362, 39.341]], "species": ["Ga", "Ga", "Ga", "Ga", "Ga", "Ga", "Ga", "Ga", "Ga", "Ga", "Hf", "Hf", "Hf", "Ga", "Ga", "Hf", "Ga", "Ga", "As", "As", "As", "As", "As", "Ga", "Ga", "Ga", "Ga", "Ga", "As", "As", "As", "As", "As", "Ga", "Ga", "Ga", "Ga", "Ga", "As", "As", "As", "As", "As", "Ga", "Ga", "Ga", "Ga", "Ga", "As", "As", "As", "As", "As", "Ga", "Ga", "Ga", "Ga", "Ga", "As", "As", "As", "As", "As", "Ga", "Ga", "Ga", "Ga", "Ga", "As", "As", "As", "As", "As", "Ga", "Ga", "Ga", "Ga", "Ga", "As", "As", "As", "As", "As", "Ga", "Ga", "Ga", "Ga", "Ga", "As", "As", "As", "As", "As", "Ga", "Ga", "Ga", "Ga", "Ga", "As", "As", "As", "As", "As", "Hf", "Hf", "Ga", "Ga", "Hf", "Ga", "Hf", "Hf", "Ga", "Ga", "Ga", "Ga", "Ga", "Ga", "Ga", "Ga", "Ga", "Ga", "Ga", "Hf", "Hf", "Hf", "Hf", "Hf", "Ga", "Ga", "Ga", "Ga", "Ga", "Ga", "Ga", "Ga", "Ga", "Ga", "Ga", "Ga", "Ga", "Ga", "Ga", "Hf", "Hf", "Hf", "Hf", "Hf", "Ga", "Ga", "Ga", "Ga", "Ga"], "cartesian_positions_angstrom": [[-4.963, 9.13, -15.346], [0.079, 5.439, -15.245], [-2.998, 3.002, -15.256], [-0.314, 2.591, -15.262], [-2.121, 8.746, -15.158], [3.401, 7.983, -15.148], [-5.875, 3.507, -15.216], [0.628, 8.309, -15.136], [-2.702, 5.734, -15.131], [-5.474, 6.11, -15.143], [-3.921, 7.684, -13.352], [1.848, 6.386, -13.279], [-4.224, 4.25, -13.103], [-1.331, 4.576, -13.097], [1.262, 3.498, -13.265], [-1.852, 1.72, -13.034], [-7.309, 3.798, -12.82], [-0.77, 8.112, -12.872], [-4.005, 9.768, -11.538], [-4.065, 2.113, -11.454], [-0.111, 6.14, -11.398], [0.152, 1.885, -11.372], [-3.987, 6.068, -11.232], [2.035, 6.035, -10.017], [-2.004, 1.976, -9.961], [-2.069, 10.013, -9.952], [-2.032, 6.028, -9.832], [-5.943, 6.01, -9.825], [2.009, 8.004, -8.539], [1.976, 4.058, -8.523], [-1.985, 3.97, -8.519], [-6.031, 3.975, -8.49], [-1.995, 8.047, -8.474], [0.018, 8.02, -7.084], [-4.001, 3.986, -7.098], [3.995, 8.015, -7.083], [-4.028, 8.037, -7.093], [-0.002, 4.007, -7.076], [-4.0, 2.0, -5.667], [-4.013, 6.012, -5.691], [-4.016, 10.026, -5.665], [0.003, 2.0, -5.67], [-0.004, 6.014, -5.671], [2.005, 6.015, -4.253], [-2.005, 2.005, -4.253], [-2.005, 6.015, -4.253], [-2.005, 10.024, -4.253], [-6.015, 6.015, -4.253], [2.005, 8.019, -2.835], [-2.005, 4.01, -2.835], [-2.005, 8.019, -2.835], [-6.015, 4.01, -2.835], [2.005, 4.01, -2.835], [-4.01, 8.019, -1.418], [4.01, 8.019, -1.418], [0.0, 4.01, -1.418], [0.0, 8.019, -1.418], [-4.01, 4.01, -1.418], [-4.01, 10.024, 0.0], [0.0, 2.005, 0.0], [0.0, 6.015, 0.0], [-4.01, 2.005, 0.0], [-4.01, 6.015, 0.0], [-2.005, 6.015, 1.418], [-2.005, 10.024, 1.418], [-6.015, 6.015, 1.418], [2.005, 6.015, 1.418], [-2.005, 2.005, 1.418], [-2.005, 8.019, 2.835], [-6.015, 4.01, 2.835], [2.005, 4.01, 2.835], [2.005, 8.019, 2.835], [-2.005, 4.01, 2.835], [0.0, 4.01, 4.253], [0.0, 8.019, 4.253], [-4.01, 4.01, 4.253], [-4.01, 8.019, 4.253], [0.0, 0.0, 4.253], [0.022, 6.02, 5.646], [-3.994, 2.012, 5.701], [-4.031, 6.0, 5.68], [-4.014, 10.032, 5.657], [-0.018, 1.995, 5.656], [-1.979, 5.958, 7.037], [-2.027, 10.073, 7.082], [-6.064, 6.021, 7.095], [2.014, 6.016, 7.086], [-1.974, 1.995, 7.141], [-2.034, 7.996, 8.364], [1.881, 4.027, 8.498], [-1.851, 4.006, 8.532], [-6.029, 4.047, 8.562], [2.071, 7.978, 8.577], [-4.059, 7.902, 9.709], [-0.061, 8.034, 9.782], [-3.905, 4.074, 9.818], [-3.971, 12.021, 10.136], [0.049, 4.006, 10.254], [-3.908, 2.031, 11.111], [-4.163, 6.021, 11.265], [-3.714, 9.688, 11.33], [-0.737, 6.315, 11.398], [-0.106, 1.571, 12.213], [-2.38, 7.544, 13.134], [-0.002, 4.213, 13.068], [-1.636, 10.563, 12.882], [-5.223, 8.286, 13.1], [-5.646, 5.409, 13.345], [-2.745, 4.712, 13.352], [-2.577, 1.911, 13.335], [-4.423, 11.196, 13.37], [0.777, 7.184, 13.139], [-0.551, 8.896, 15.267], [-0.975, 6.059, 15.297], [-3.378, 9.303, 15.334], [-3.851, 6.502, 15.386], [1.804, 5.692, 15.422], [-4.214, 3.633, 15.426], [-6.619, 6.936, 15.472], [-1.332, 3.286, 15.503], [-6.924, 4.056, 15.534], [2.236, 8.432, 15.551], [0.624, 7.287, 17.628], [-1.756, 10.463, 17.633], [-0.158, 1.663, 17.675], [-2.569, 4.886, 17.618], [-4.975, 8.071, 17.616], [-2.167, 7.681, 17.385], [-4.572, 10.876, 17.56], [-2.969, 2.071, 17.541], [-5.371, 5.265, 17.591], [0.238, 4.487, 17.564], [-0.971, 6.091, 19.772], [-3.367, 9.273, 19.797], [2.226, 8.521, 19.823], [-4.19, 3.657, 19.819], [-6.579, 6.85, 19.822], [-0.553, 8.899, 19.813], [-6.977, 4.061, 19.832], [-1.366, 3.264, 19.803], [-3.775, 6.461, 19.79], [1.828, 5.682, 19.812], [-4.573, 10.919, 22.006], [-2.954, 2.064, 22.109], [-5.383, 5.285, 22.082], [0.212, 4.458, 22.048], [-2.169, 7.68, 22.015], [0.636, 7.275, 21.975], [-1.769, 10.48, 22.026], [-0.165, 1.68, 22.021], [-2.576, 4.885, 21.868], [-4.983, 8.099, 21.884]]}}], "notes_on_the_results": {"notes": ["the search could add or remove atoms at the chemical potentials given, as if from a reservoir, and the interface energy includes what that gained; had the two crystals been their only source, with pure elements left over, the same cells would give 1.24 J/m², or less if those elements reacted in turn", "the calculated gap is 0.2 to 0.4 eV narrower than the measured one"]}, "run_times": ["structure search with the learned potential PET-MAD, 2 runs (124 to 152 atoms): 603 to 764 s each on 16 vCPUs (AMD EPYC).", "r²SCAN relaxation in our DFT code, 2 runs (124 to 152 atoms): 167 to 274 s each on 16 vCPUs (AMD EPYC).", "r²SCAN single point in our DFT code (124 atoms): 770 s on 16 vCPUs (AMD EPYC).", "r²SCAN single point in our DFT code (152 atoms): 229 s on 60 vCPUs (Intel Xeon)."]}